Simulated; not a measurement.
{"fragment": "CH3OH", "formula": "CH4O", "covered_by": "I*, 7 in the cell, or 6.2 a nm²", "face": "Mo(110)", "about": "Part of a network of reactions for the thermal atomic layer deposition of Mo on itself. The slab was cut from the crystal at rev-vdW-DF2's lattice (a = 3.149 Å), and is 6.7 Å thick, with its lowest 50% of atoms held. In rev-vdW-DF2's tests of this slab with Cl, CO and an adatom, a finer k-mesh than the energies' moved an energy of adsorption by up to 0.03 eV (1.5%), a wider cell (where the site was the same) by 0.02 eV (0.8%), and more held layers by 0.02 eV (0.9%), where the percentages are of those energies' mean size. ", "method": "Plane-wave PAW DFT in our DFT code. rev-vdW-DF2 made the structures and vibrations, from starts that learned potentials proposed, and r²SCAN+rVV10, optB88-vdW and RPBE are single points on those structures. optB88-vdW is close kin to rev-vdW-DF2, so their agreement shows little. RPBE has no dispersion, so it binds large fragments too weakly, to the slab and to each other. A star marks what is adsorbed. Energies are electronic, with no zero-point energy unless they say so. PET-MAD ran with D3 dispersion. The slab is Mo64, with its lowest 32 atoms held, in a cell of 1.12 nm² by 25 Å, with a dipole correction. Its k-mesh is 2×2 shifted for structures and 3×3 for energies, which are extrapolated from a Gaussian smearing of 0.2 eV. Each energy had a search for lower electronic states. rev-vdW-DF2's also tested for a magnet, and the other methods have spin only where it found one. In a bond or a structure the slab's atoms are marked (s) and the layer's (l), and z is from the slab's highest atom under the layer alone. Atoms count as bonded within 1.22 times the sum of their covalent radii plus 0.1 Å, and hollows of different stacking aren't told apart. Wavenumbers are with the slab held still, so by the reduced mass the stretch of a bond to one of its atoms is too low, by up to about half where that atom is much the lighter. The layer is held still too, so the stretch of a heavy atom's bond to one of its light atoms can be several times too low. The layer's copies are spectators, and whatever the equation names is added to them. Every structure has that same count, which stay whole on the slab but are arranged anew, and its energy is taken against the layer alone, as its own search arranged it, which needn't be the lowest way. What is added can squeeze the spectators into the rest of a small cell, which can cost more than on a wide face at this coverage. Only a metal atom that is added, bare or in a complex, may bond to spectators, and not if one of its ligands is their like. Any other bond to one counts as another species, and so as another step. Whether such a layer would form, or last at a process's temperature, isn't tested here.", "the_layer_alone_in_rev-vdW-DF2": {"copies_by_their_bonds": {"I to 3 Mo": 6, "I to 4 Mo": 1}}, "known_errors": ["Against 9 binding energies of H, O and small molecules on Ru, Rh and Ir, derived from measurements, the mean absolute error was 0.33 eV (29% of the mean size) in rev-vdW-DF2, 0.49 (43%) in r²SCAN+rVV10, 0.33 (29%) in optB88-vdW and 0.29 (25%) in RPBE. In rev-vdW-DF2, all of them were too strong. RPBE's error is mostly that of NH₃ and two alkanes, which it binds too weakly or not at all. In rev-vdW-DF2, 7 differences between them of over 0.2 eV (0.61 on average) were 25% off, and 100% had the right sign. So rev-vdW-DF2 missed our pass mark (0.2 eV and 25%, with differences under 50% off and 85% right in sign). Trends between faces are barely tested. No measured case had a halogen, a precursor or a large ligand, or was on Mo or a compound.", "That check is of clean faces. Among spectators only two values were checked, water's binding among O on Ru and CO's barrier to burning among O on Rh (with 0.44 of a layer, against the measured 0.5), and the mean absolute error was 0.18 eV (20% of the mean size) in rev-vdW-DF2, 0.33 (37%) in r²SCAN+rVV10, 0.18 (21%) in optB88-vdW and 0.27 (30%) in RPBE. These are too few for a pass.", "A lower arrangement may exist. A fragment that is no step's reactant has seldom had such a start.", "Of 161 random states and tops on covered faces, a search twice as long from another seed found one lower by over 0.1 eV for 29 (18%), by 1.12 eV at most, and only a higher one for 25. It found one for 1 of the 2 that had none.", "In 14 random cases with no spin in the narrower cells, VASP's r²SCAN+rVV10 gave the saddles' heights over their two ends within 0.008 eV of this program's on average (1.0% of their mean size), and 0.04 eV at worst."], "search": "The learned potential PET-MAD relaxed 72 starts, and then 32 changes to the lowest. Another learned potential relaxed the lowest again. DFT relaxed 5 of the proposed structures.", "reaction": "CH3OH(g) → CH3OH*", "its_energy_eV": {"covered": {"rev-vdW-DF2": -0.52, "r²SCAN+rVV10": -0.61, "optB88-vdW": -0.58, "RPBE": 0.38, "range": "0.99 eV, 189% of their mean size (0.09 eV without RPBE)", "signs": "differ, but only by RPBE's"}, "clean": {"rev-vdW-DF2": -0.84, "r²SCAN+rVV10": -0.96, "optB88-vdW": -0.87, "RPBE": -0.27}}, "rise_from_the_clean_face_eV": {"rev-vdW-DF2": 0.32, "r²SCAN+rVV10": 0.36, "optB88-vdW": 0.29, "RPBE": 0.66, "range": "0.37 eV, 91% of their mean size (0.07 eV without RPBE)", "signs": "agree"}, "in_rev-vdW-DF2": {"bonded": "O to 1 Mo", "bonded_on_the_clean_face": "O to 1 Mo", "bonds_to_the_slab_Å": {"O5–Mo(s)": [2.27]}, "own_bonds_Å": {"C1–H2": 1.1, "C1–H3": 1.1, "C1–H4": 1.09, "C1–O5": 1.44, "O5–H6": 0.99}, "bader_charge_e": -0.05, "bader_charges_e": {"C1": 0.45, "H2": 0.02, "H3": 0.03, "H4": 0.03, "O5": -1.13, "H6": 0.55}, "work_function_eV": {"the_layer_alone": 4.12, "with_it": 3.85}, "wavenumbers_cm-1": "92 121 156 171 196 271 425 979 1080 1130 1327 1412 1425 1440 2930 3005 3050 3301", "to_the_nearest_spectators_Å": ["H6–I(l) 2.38", "H4–I(l) 3.00", "H4–I(l) 3.06"], "structure_Å": "C1 0.00 0.00 3.29; H2 0.01 -0.60 4.21; H3 -1.01 0.40 3.10; H4 0.72 0.82 3.38; O5 0.42 -0.83 2.19; H6 0.09 -1.75 2.34; Mo(s) 0.59 -0.70 -0.07; I(l) -0.29 -4.10 2.37; I(l) 3.48 1.12 2.25; I(l) -0.18 3.49 2.20"}, "run_times": ["a search for a fragment's layers with the learned potential PET-MAD (74 atoms): 528 s on 16 vCPUs (AMD EPYC).", "anneals by molecular dynamics, and relaxations with a learned potential, and not DFT (71 atoms): 73 s on one shared H100.", "relaxations with a learned potential, and not DFT, 2 runs (71 to 77 atoms): 1 to 2 s each on one shared H100.", "rev-vdW-DF2 relaxation of a slab in our DFT code, 10 runs (71 to 77 atoms): 49 to 294 s each on 16 vCPUs (AMD EPYC, Intel Xeon).", "rev-vdW-DF2 single point on a slab in our DFT code, with a search for lower electronic states, 4 runs (71 to 77 atoms): 24 to 527 s each on 16 vCPUs (AMD EPYC, Intel Xeon).", "a search for a fragment's poses with the learned potential PET-MAD (70 atoms): 112 s on 16 vCPUs (AMD EPYC).", "a search for a fragment's poses among spectators with the learned potential PET-MAD (77 atoms): 265 s on 16 vCPUs (AMD EPYC).", "r²SCAN+rVV10 single point on a slab in our DFT code, with a search for lower electronic states, 2 runs (71 to 77 atoms): 271 to 370 s each on 16 vCPUs (AMD EPYC, Intel Xeon).", "optB88-vdW single point on a slab in our DFT code, with a search for lower electronic states, 2 runs (71 to 77 atoms): 50 to 109 s each on 16 vCPUs (AMD EPYC).", "RPBE single point on a slab in our DFT code, with a search for lower electronic states, 2 runs (71 to 77 atoms): 38 to 66 s each on 16 vCPUs (AMD EPYC).", "rev-vdW-DF2 force constants of an adsorbate by finite differences in our DFT code (77 atoms): 1,006 s on 16 vCPUs (AMD EPYC)."]}